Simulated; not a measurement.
{"property": "core-level binding energies and their shifts (XPS)", "surface": "bare W(110)", "species": "aniline (aniline), adsorbed whole. 4 of its C are each bonded to 1 W of the surface; its N is bonded to 1 W of the surface; 2 of its C are each bonded to 2 W of the surface.", "structure_from": "r²SCAN+rVV10 in our DFT code relaxed it, after a search with a learned potential. It's the lowest structure found in which the adsorbate stays whole, and its reactions, which may lead lower, weren't searched for. In that functional it lies at -3.68 eV from the clean slab and the free adsorbate.", "series": ["Core levels after adsorption of ammonia and the primary amines, RNH2, on bare W(110), changing the group R", "Core levels after adsorption of substituted benzenes on bare W(110), changing the substituent", "Core levels after adsorption of aniline on the close-packed faces of bare metals, changing the metal", "Core levels after adsorption of aniline on the metals, nitrides and oxides that meet in selective deposition, changing the surface"], "slab": "The slab was cut from the bulk crystal, with 4 atomic layers. The lowest 2 are held at the bulk's places. Here its cell has 64 W, N, 6 C and 7 H in all, on 1.13 nm², which makes 0.88 of the added species per nm².", "definition": "A binding energy is the energy that takes one electron out of that atom's core shell, with the other electrons relaxed and the nuclei held, as in the main line of an X-ray photoelectron spectrum (XPS). It counts from the Fermi level. For a shift from a gas, the clean face's work function is added. A shift is this line less the other, so that a positive one is a higher binding energy. Its initial-state part is the change in the depth of the shell's Kohn–Sham level without a hole, and its final-state part is the rest, which is negative where the hole is better screened. Satellites, multiplets and vibrations are left out.", "method": "Plane-wave PAW DFT in VASP 6.6.1, in r²SCAN, RPBE and PBEsol, all on that one structure, with a cutoff of 450 eV, real-space projectors, Gaussian smearing of 0.15 eV, a Γ-centred 3×3 mesh, and the Coulomb kernel cut off across the vacuum. The PAW files are W_sv_GW, N_GW, C and H. Each energy is the difference of two self-consistent total energies, with and without the hole (ΔSCF). The hole is spherical and has no spin, and the rest of the core is frozen. The runs have no spin. The electron goes to the Fermi level. Our own classical correction, for a charge and its mirror image with the calculated dipole, takes out the repulsion of the hole's periodic images. Charges are Bader's, from critic2, and count the hole's own. They're only a rough guide to a shift, since a hole makes its atom's basin swell, and the border between two atoms of one element moves easily. So a species' gain of Bader electrons overstates what the hole draws from the slab, most of all where its atom is bonded to the surface. A bond here is a distance within about 0.4 Å of the sum of two covalent radii.", "scale": "The calculation gives only differences, so each functional is made to match one measured line of each element, which no shift depends on: N 1s at 405.52 eV in NH3 gas (as given by Jana and Herbert, 2023); C 1s at 290.84 eV in CH4 gas (as given by Wang and Chong, 2025); W 4f7/2 at 31.4 eV from the Fermi level in tungsten (as given by the X-Ray Data Booklet).", "known_errors": "Our lab check was on faces of metals, clean and with atoms or small molecules. r²SCAN missed 19 measured shifts of the substrate's own top atoms by 0.07 eV on average, or 20% of their mean size (RPBE by 0.06 eV and PBEsol by 0.06 eV), and by 0.1 at most, and had the right sign in 15 of the 15 of 0.2 eV or more. It missed 34 binding energies by 0.20 eV on average, or 0.05% (RPBE by 0.26 eV and PBEsol by 0.27 eV), and by 0.7 at most. In a change of those from one species or surface to another it missed by 0.29 eV, or 23% of the changes' mean size. That met our own marks. It had no case like this one, with such a species on this sort of substrate, so these values' errors may be larger. On the molecules by which we chose the PAW files, r²SCAN's shifts differed on average from those of all-electron PySCF, whose whole core relaxes, by 0.04 eV for N (1%; 8 molecules; 0.02 eV in the final-state part alone), 0.05 eV for C (1%; 10 molecules; 0.03 eV in the final-state part alone) and 0.07 eV for W (1%; 4 molecules; 0.03 eV in the final-state part alone). In tests on Al, Cu or Ru, a line moved by 0.02 eV on average and 0.07 at most with the holes twice as far apart, at the same coverage (6 holes, in PBEsol); by 0.01 eV on average and 0.02 at most with a finer k-mesh (6 holes, in PBEsol); by 0.04 eV on average and 0.14 at most with a cutoff of 600 eV and exact projectors (6 holes, in r²SCAN). At the top of a tall species the holes' distance moved one by 0.11 eV. No thicker slab of a metal was tested. No shift of a surface species from a free molecule was checked against measurements, and such a one also has the error of the face's vacuum level. The lines are for this coverage, and include the field of the species in the other cells. In three PBEsol tests outside metals, a quarter of the coverage moved a line by 0.14 to 0.37 eV, or 14 to 27% of the species' change to the vacuum level. A line also depends on its structure: bonds 0.02 Å shorter moved one molecule's Hf 4f by 0.22 eV.", "substrate": {"about": "Its own lines are of a hole in a supercell of 64 atoms of the bulk crystal, at the slab's calculated lattice. The scales' crystals have lattices of their own, so even a pure metal's line can differ a little from the one that sets its scale.", "binding_energy_eV": {"W 4f7/2": {"r²SCAN": 31.39, "RPBE": 31.39, "PBEsol": 31.39}}, "clean_face's_work_function_eV": {"r²SCAN": 4.92, "RPBE": 4.68, "PBEsol": 4.92}, "work_function_with_the_species_in_r²SCAN_eV": 3.64}, "lines": [{"line": "N 1s", "atom": "N1", "which_is": "N in aniline, bonded to 2 H and C, and to W of the surface", "atoms_like_it_with_itself": 1, "bond_lengths_ang": {"H": [1.01, 1.02], "C": [1.45], "surface W": [2.28]}, "height_over_the_clean_face's_outermost_heavy_atom_ang": 2.3, "binding_energy_eV": {"r²SCAN": 400.54, "RPBE": 400.51, "PBEsol": 400.55}, "shifts": [{"from": "free aniline's N bonded to 2 H and C", "eV": {"r²SCAN": 0.17, "RPBE": 0.0, "PBEsol": 0.16}, "initial-state_part_in_r²SCAN_eV": 2.82, "final-state_part_in_r²SCAN_eV": -2.65}], "in_r²SCAN": {"bader_charge_without_and_with_the_hole_e": [-1.28, -1.3], "species'_gain_of_bader_electrons_with_the_hole": 0.65, "correction_for_the_hole's_images_already_included_eV": -0.01}}, {"line": "C 1s", "atom": "C2", "which_is": "C in aniline, bonded to H and 2 C, and to 2 W of the surface", "atoms_like_it_with_itself": 2, "bond_lengths_ang": {"H": [1.09], "C": [1.44, 1.46], "surface W": [2.55, 2.57]}, "height_over_the_clean_face's_outermost_heavy_atom_ang": 2.2, "binding_energy_eV": {"r²SCAN": 284.59, "RPBE": 284.59, "PBEsol": 284.69}, "shifts": [{"from": "free aniline's C bonded to H and 2 C (the mean of 2 such atoms, at 290.08 eV in r²SCAN)", "eV": {"r²SCAN": -0.57, "RPBE": -0.69, "PBEsol": -0.53}, "initial-state_part_in_r²SCAN_eV": 2.31, "final-state_part_in_r²SCAN_eV": -2.88}], "in_r²SCAN": {"bader_charge_without_and_with_the_hole_e": [-0.23, -1.23], "species'_gain_of_bader_electrons_with_the_hole": 0.84, "range_of_the_like_atoms'_initial-state_shifts_from_this_one_eV": [0.0, 0.13], "correction_for_the_hole's_images_already_included_eV": 0.0}}, {"line": "C 1s", "atom": "C3", "which_is": "C in aniline, bonded to 2 C and N, and to W of the surface", "atoms_like_it_with_itself": 1, "bond_lengths_ang": {"C": [1.43, 1.46], "N": [1.45], "surface W": [2.48]}, "height_over_the_clean_face's_outermost_heavy_atom_ang": 2.1, "binding_energy_eV": {"r²SCAN": 285.8, "RPBE": 285.78, "PBEsol": 285.92}, "shifts": [{"from": "free aniline's C bonded to N and 2 C", "eV": {"r²SCAN": -0.62, "RPBE": -0.73, "PBEsol": -0.56}, "initial-state_part_in_r²SCAN_eV": 2.42, "final-state_part_in_r²SCAN_eV": -3.04}], "in_r²SCAN": {"bader_charge_without_and_with_the_hole_e": [0.07, -0.88], "species'_gain_of_bader_electrons_with_the_hole": 0.87, "correction_for_the_hole's_images_already_included_eV": 0.0}}, {"line": "C 1s", "atom": "C4", "which_is": "C in aniline, bonded to H and 2 C, and to W of the surface", "atoms_like_it_with_itself": 3, "bond_lengths_ang": {"H": [1.09], "C": [1.46, 1.46], "surface W": [2.19]}, "height_over_the_clean_face's_outermost_heavy_atom_ang": 2.3, "binding_energy_eV": {"r²SCAN": 284.18, "RPBE": 284.21, "PBEsol": 284.32}, "shifts": [{"from": "free aniline's C bonded to H and 2 C (the one at 289.86 eV in r²SCAN, 1.39 and 1.40 Å from its heavy neighbours)", "eV": {"r²SCAN": -0.76, "RPBE": -0.88, "PBEsol": -0.72}, "initial-state_part_in_r²SCAN_eV": 1.85, "final-state_part_in_r²SCAN_eV": -2.61}], "in_r²SCAN": {"bader_charge_without_and_with_the_hole_e": [-0.23, -1.22], "species'_gain_of_bader_electrons_with_the_hole": 0.85, "range_of_the_like_atoms'_initial-state_shifts_from_this_one_eV": [-0.26, 0.06], "correction_for_the_hole's_images_already_included_eV": -0.01}}, {"line": "W 4f7/2", "atom": "W5", "which_is": "surface W bonded to 10 W, and to 3 C of the species", "atoms_like_it_with_itself": 1, "bond_lengths_ang": {"W": "2.73 to 3.18", "species C": [2.19, 2.48, 2.51]}, "height_over_the_clean_face's_outermost_heavy_atom_ang": 0.1, "binding_energy_eV": {"r²SCAN": 31.2, "RPBE": 31.21, "PBEsol": 31.22}, "shifts": [{"from": "the substrate's own line", "eV": {"r²SCAN": -0.19, "RPBE": -0.18, "PBEsol": -0.17}, "initial-state_part_in_r²SCAN_eV": -0.12, "final-state_part_in_r²SCAN_eV": -0.07}], "in_r²SCAN": {"bader_charge_without_and_with_the_hole_e": [0.32, -0.28], "correction_for_the_hole's_images_already_included_eV": 0.0}}, {"line": "W 4f7/2", "atom": "W6", "which_is": "surface W bonded to 10 W, and to 2 C of the species", "atoms_like_it_with_itself": 2, "bond_lengths_ang": {"W": "2.72 to 3.22", "species C": [2.19, 2.57]}, "height_over_the_clean_face's_outermost_heavy_atom_ang": 0.1, "binding_energy_eV": {"r²SCAN": 31.27, "RPBE": 31.27, "PBEsol": 31.28}, "shifts": [{"from": "the substrate's own line", "eV": {"r²SCAN": -0.12, "RPBE": -0.12, "PBEsol": -0.12}, "initial-state_part_in_r²SCAN_eV": -0.02, "final-state_part_in_r²SCAN_eV": -0.1}], "in_r²SCAN": {"bader_charge_without_and_with_the_hole_e": [0.32, -0.29], "correction_for_the_hole's_images_already_included_eV": 0.0}}, {"line": "W 4f7/2", "atom": "W7", "which_is": "surface W bonded to 10 W, and to N of the species", "atoms_like_it_with_itself": 1, "bond_lengths_ang": {"W": "2.74 to 3.19", "species N": [2.28]}, "height_over_the_clean_face's_outermost_heavy_atom_ang": 0.1, "binding_energy_eV": {"r²SCAN": 31.34, "RPBE": 31.33, "PBEsol": 31.34}, "shifts": [{"from": "the substrate's own line", "eV": {"r²SCAN": -0.05, "RPBE": -0.06, "PBEsol": -0.05}, "initial-state_part_in_r²SCAN_eV": 0.09, "final-state_part_in_r²SCAN_eV": -0.14}], "in_r²SCAN": {"bader_charge_without_and_with_the_hole_e": [0.22, -0.37], "correction_for_the_hole's_images_already_included_eV": 0.0}}, {"line": "W 4f7/2", "atom": "W8", "which_is": "surface W bonded to 10 W, and to C of the species", "atoms_like_it_with_itself": 1, "bond_lengths_ang": {"W": "2.68 to 3.18", "species C": [2.44]}, "height_over_the_clean_face's_outermost_heavy_atom_ang": 0.0, "binding_energy_eV": {"r²SCAN": 31.17, "RPBE": 31.18, "PBEsol": 31.19}, "shifts": [{"from": "the substrate's own line", "eV": {"r²SCAN": -0.22, "RPBE": -0.21, "PBEsol": -0.21}, "initial-state_part_in_r²SCAN_eV": -0.1, "final-state_part_in_r²SCAN_eV": -0.12}], "in_r²SCAN": {"bader_charge_without_and_with_the_hole_e": [0.12, -0.47], "correction_for_the_hole's_images_already_included_eV": 0.0}}], "agreement_of_the_functionals": {"shifts_whose_sign_they_agree_on": 6, "shifts_whose_sign_they_disagree_on": 0, "other_shifts_within_0.1_eV_of_zero_in_one_or_more": 2, "their_mean_span": "0.09 eV, or 26% of the shifts' mean size"}, "clean_face's_top_atoms'_binding_energies_in_r²SCAN_eV": ["W bonded to 10 W, 0.0 Å deep: 31.16", "W bonded to 14 W, 2.2 Å deep: 31.40"], "structure": {"about": "In Å, with z along the outward normal. The atoms with lines are numbered, and the rest of the species and the slab's nearest atoms follow.", "cell_ang": [[10.951, 0.0, 0.0], [-3.65, 10.325, 0.0], [0.0, 0.0, 20.0]], "atoms": ["N1 0.00 0.00 0.00", "C2 -2.71 -2.66 -0.07", "C3 -1.30 -0.62 -0.16", "C4 -1.37 -2.07 -0.03", "W5 -2.27 0.29 -2.25", "W6 -1.31 -2.35 -2.20", "W7 0.50 0.26 -2.21", "W8 -5.01 0.31 -2.29", "C -3.91 -1.86 -0.06", "C -3.74 -0.43 -0.35", "C -2.45 0.23 -0.07", "H -0.06 0.89 0.48", "H 0.67 -0.60 0.48", "H -0.62 -2.58 0.56", "H -2.78 -3.67 0.30", "H -4.76 -2.19 0.53", "H -4.61 0.19 -0.05", "H -2.41 1.17 0.46", "W -4.06 -2.31 -2.20", "W -4.06 1.56 -4.47", "W -5.88 2.85 -2.30", "W -5.89 -1.02 -4.46", "W -7.71 0.28 -2.30", "W -0.40 -4.91 -2.32", "W -3.16 -1.03 -4.48", "W -3.15 2.88 -2.31", "W -1.31 1.57 -4.47", "W -0.43 -1.00 -4.46", "W 1.44 -2.33 -2.32", "W 1.42 1.57 -4.47", "W -2.26 -3.60 -4.47", "W -0.41 2.87 -2.33", "W -3.15 -4.90 -2.32", "W -6.81 1.57 -4.47", "W 0.48 -3.58 -4.46", "W 2.31 -1.00 -4.46", "W 2.32 2.86 -2.30", "W -6.82 -2.30 -2.30"]}, "run_times": ["the ground state of a slab in VASP, in PBEsol and then RPBE and then r²SCAN (78 atoms): 4,830 s on 16 vCPUs (AMD EPYC).", "a core hole of a slab in VASP, in PBEsol and then RPBE and then r²SCAN, 8 runs (78 atoms): 3,541 to 13,663 s each on 16 vCPUs (AMD EPYC, Intel Xeon)."]}